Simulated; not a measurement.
{"formula": "K3Na2TiF9", "space_group": "P-3m1", "property": "orbital make-up of the electronic states", "method": {"name": "r²SCAN, with Löwdin's projections of the states", "program": "our DFT code", "known_error": "In our tests on 61 crystals, our DFT code and VASP agreed within 0.05 eV on a centre and 1 point on a share nine times in ten, but another choice of orbitals often changes a share by 10 to 60% of itself, and typically moves a centre by 0.1 eV, or by 0.3 for an early metal's d and 0.7 for a metal's p."}, "notes": ["Our DFT code projects the states on free atoms' orbitals, made orthogonal by Löwdin's method, and our own script averages over energy, so counts and shares are approximate.", "A shell's centre is the mean energy of the middle 80% of its filled states, over all its element's atoms, and its marks are the means around their 10% and 90% points. Its count includes its share of the bonds, so a formally empty shell has one too.", "What a shell has below the lowest energy that is counted, as in the 2s bands of N, O and F, is left out, so its count can be short.", "Energies are from the valence-band top, and states are counted down to −12 eV, or −17 for K 3p. A shell may have gaps between its marks, so its centre is a mean and needn't be a level. Weight in a distant band can pull a mark far out, and the centre too.", "The shares of the highest filled and the lowest empty state are means over any states that are degenerate with them. Those within 0.3 eV can differ, since a flatter band nearby can outweigh that state.", "The rest of the states lies in shells that aren't named, such as most elements' outer s, or in no orbital, as between the atoms. Most metals' empty p shells aren't projected on, so their neighbours' counts and shares take in part of that weight.", "The remaining notes are on the crystal's structure and ground state.", "The gap of a halide in r²SCAN is typically 25 to 35% too narrow, by our tests."], "values": {"filled_shells": {"K 3p": {"electrons_per_atom": 6.0, "centre_eV": -10.81, "lower_mark_eV": -11.0, "upper_mark_eV": -10.7}, "Ti 3d": {"electrons_per_atom": 1.8, "centre_eV": -4.9, "lower_mark_eV": -5.3, "upper_mark_eV": -4.6}, "F 2p": {"electrons_per_atom": 5.7, "centre_eV": -2.72, "lower_mark_eV": -4.9, "upper_mark_eV": -0.4}}, "shares_within_0.3_eV_of_the_valence_band_top_percent": {"F 2p": 99, "the rest": 1}, "shares_within_0.3_eV_of_the_conduction_band_bottom_percent": {"Ti 3d": 81, "F 2p": 16, "the rest": 3}, "shares_of_the_highest_filled_state_percent": {"F 2p": 99, "the rest": 1}, "shares_of_the_lowest_empty_state_percent": {"Ti 3d": 81, "F 2p": 15, "the rest": 4}}, "structure": {"cell": {"a": 5.962, "c": 7.417}, "sites": [["K", "1a", 0, 0, 0], ["K", "2d", "1/3", "2/3", 0.2572], ["Na", "2d", "1/3", "2/3", 0.8253], ["Ti", "1b", 0, 0, 0.5], ["F", "3e", 0.5, 0, 0], ["F", "6i", 0.148, 0.852, 0.6459]], "relaxed_in": "r²SCAN", "starting_structure": "a calculated one from the Alexandria database"}, "ground_state": {"method": "r²SCAN", "program": "our DFT code", "energy_above_hull_meV_per_atom": 34, "magnetic_order": "none"}, "notes_on_the_results": {"notes": ["The highest energy at which K 3p holds most of the states is −10.62 eV, and the next band begins 5.25 eV above that."]}, "run_times": {"this_property": ["Our DFT code, r²SCAN single point with density of states (15 atoms, 100 k-points, 968-point k-mesh for the density of states): 38 s on 16 vCPUs (Intel Xeon)."]}}